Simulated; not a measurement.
{"formula": "Tl2CaMnCl6", "space_group": "R-3", "property": "effective masses", "method": {"name": "r²SCAN+U+rVV10 without spin–orbit coupling or phonons, as the bare bands' conductivity masses, averaged over each edge's carriers at 300 K", "program": "The DFT code and BoltzTraP2 26.3.1"}, "notes": ["A carrier's mass is the harmonic mean over directions.", "The distance to the next band is the least at one k-point, among the states within 0.1 eV of the edge.", "Spin–orbit coupling on its heavy atoms can change the masses markedly.", "The moments are held in their order, which a real crystal may have lost at 300 K. Another order, even of nearly the same energy, can halve or double a heavy mass.", "Values are capped at 50 mₑ. A heavier mass is only rough, and the interpolation's noise can make it far too light.", "These masses can depend strongly on the U, and with the same U two codes differed by a quarter in one of our tests. Real carriers in such a crystal may hop as small polarons, which are left out.", "The remaining notes are on the crystal's structure and ground state.", "In our tests on five chlorides and bromides, the gap in r²SCAN with a U was up to 1.5 eV too narrow.", "With spin–orbit coupling a gap in r²SCAN+U+rVV10 is usually too narrow, so it needn't be nearer the real one than the gap without.", "r²SCAN+U+rVV10 can choose the wrong magnetic order, or give one to a crystal that really has none."], "caution": "Some of these results are doubtful; see the notes after them.", "values": {"electron_mass_mₑ": 0.75, "electron_masses_by_direction_mₑ": {"in the ab plane": 0.92, "along c": 0.55}, "electron_density_of_states_mass_mₑ": 1.9, "effective_density_of_conduction_states_at_300_K_per_cm3": 6.6e+19, "distance_to_the_next_conduction_band_of_its_spin_eV": 0.13, "hole_mass_mₑ": 23, "hole_masses_by_direction_mₑ": {"in the ab plane": 16, "along c": "over 50"}, "hole_density_of_states_mass_mₑ": 19, "effective_density_of_valence_states_at_300_K_per_cm3": 2e+21, "distance_to_the_next_valence_band_of_its_spin_eV": 0.0}, "structure": {"cell": {"a": 7.323, "c": 17.309}, "sites": [["Tl", "6c", 0, 0, 0.2566], ["Ca", "3a", 0, 0, 0], ["Mn", "3b", 0, 0, 0.5], ["Cl", "18f", 0.0146, 0.442, 0.2491]], "relaxed_in": "r²SCAN+U+rVV10 (U = 1.7 eV on Mn)", "starting_structure": "a calculated one from the Alexandria database"}, "ground_state": {"method": "r²SCAN+U+rVV10", "program": "dft", "energy_above_hull_meV_per_atom": 19, "magnetic_order": "antiferromagnetic"}, "notes_on_the_results": {"notes": ["Holes: 15.6 mₑ in the ab plane and 210 along c, with a harmonic mean of 22.5. Their density-of-states mass, with all bands and valleys, is 18.8 mₑ. At the edge's own wavevector, the next band of its spin lies 0.07 eV lower. Among the states within 0.1 eV of the edge, that vertical distance falls to zero.", "The magnetic cell is twice as large as the crystal's primitive cell. That folds the bands, so the next band can be the same one, brought from another wavevector.", "The remaining notes are on the crystal's structure and ground state.", "The spins lie 7.2 Å or more apart and hardly couple, so they would be paramagnetic at all but the lowest temperatures."], "on_the_method": {"known_error": "We have no test on magnets or on bands as narrow as its holes', whose masses depend strongly on the functional and the U, and whose real carriers often hop as small polarons."}}, "run_times": {"this_property": ["r²SCAN+U+rVV10 single point with band energies, 7 runs (20 atoms, 81 k-points, spin-polarised): from 11 s (bands at 1 k-point) to 2.6 min (bands at 264 k-points) on 16 vCPUs, summing to 8.5 min.", "BoltzTraP2, band interpolation and Boltzmann transport (20 atoms, 18 bands, 419 irreducible k-points): 15 s on 4 vCPUs (AMD EPYC).", "Together these used 2.3 vCPU-hours."]}}